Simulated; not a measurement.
{"formula": "Ba3CeCr2O9", "space_group": "C2", "property": "Bader charges", "method": {"name": "r²SCAN+U (U = 1 eV on Ce and 1 eV on Cr), with Bader's analysis of the density", "program": "our DFT code", "known_error": "In our tests on over 100 crystals, our DFT code's and VASP's mean charges of an element differed by 0.01 e in the median, and by about 0.3 e at most, in perchlorates, where our DFT code's match a calculation with all the electrons."}, "notes": ["A Bader charge is not an oxidation state: in a salt it's usually smaller, and in an alloy it also counts how the atoms share the space.", "Our own script averages the atoms' charges, and gives any maximum of the density on a bond between two like atoms of a non-metal or metalloid to those atoms.", "The remaining notes are on the crystal's structure and ground state.", "r²SCAN+U can choose the wrong magnetic order, or give one to a crystal that really has none.", "With a U, an order of the d orbitals can distort a crystal far more than it really does."], "values": {"mean_charges_e": {"Ba": 1.58, "Ce": 2.29, "Cr": 2.06, "O": -1.24}, "mean_basin_volumes_Å3": {"Ba": 21.4, "Ce": 14.6, "Cr": 7.0, "O": 12.5}}, "structure": {"cell": {"a": 9.934, "b": 5.795, "c": 7.126, "beta": 90.69}, "sites": [["Ba", "2a", 0, 0, 0], ["Ba", "4c", 0.1675, 0.4997, 0.6818], ["Ce", "2b", 0, 0.9988, 0.5], ["Cr", "4c", 0.1647, 0.4935, 0.1559], ["O", "2a", 0, 0.5063, 0], ["O", "4c", 0.086, 0.2637, 0.3153], ["O", "4c", 0.0869, 0.7317, 0.3138], ["O", "4c", 0.1834, 0.0049, 0.6852], ["O", "4c", 0.2452, 0.2671, 0.0062]], "relaxed_in": "r²SCAN+U (U = 1 eV on Ce and 1 eV on Cr)", "starting_structure": "a calculated one from the Alexandria database"}, "ground_state": {"method": "r²SCAN+U", "program": "our DFT code", "energy_above_hull_meV_per_atom": 67, "magnetic_order": "antiferromagnetic"}, "notes_on_the_results": {"notes": ["The remaining notes are on the crystal's structure and ground state.", "The crystal's relaxation began in space group P-3m1 with 15 atoms in the primitive cell, and didn't keep that symmetry.", "In our tests on oxides of tetravalent or pentavalent Cr, so narrow a gap in r²SCAN with a U was typically a quarter of HSE06's. So it may be several times too narrow, though the only one that we could set against measurement was too wide."]}, "run_times": {"this_property": ["Our DFT code, r²SCAN+U single point with Bader charges (30 atoms, 128 k-points, spin-polarised): 2.6 min on 16 vCPUs (Intel Xeon)."]}}